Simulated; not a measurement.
{"formula": "PrNbO4", "space_group": "C2/c", "property": "lattice thermal conductivity", "of": {"temperature_K": 300}, "method": {"name": "the phonons' Boltzmann equation with three-phonon, four-phonon and isotope scattering, and wave-like tunnelling between branches, on forces from r²SCAN", "program": "Our DFT code, phono3py 4.13 and FourPhonon 1.3, with our own scripts for the force constants", "known_error": "In our test of r²SCAN near 300 K on 44 crystals that are bonded in three dimensions, it lay typically 13% above single crystals' measured values and 50% above polycrystals', and one in ten was off by a factor of 2."}, "notes": ["The crystal is taken as perfectly ordered, and any mixing of its elements on one kind of site, as in a solid solution, would usually lower the conductivity, and greatly if their masses differ widely.", "The conductivity is a mean over directions, for the perfect lattice as it is at 0 K, whether or not that survives to this temperature.", "The force constants were fitted to the forces in 118 randomly displaced supercells, with Born charges found by perturbation theory in our DFT code with r²SCAN.", "The strongest bonds set the cubic forces' share, which says little of a loosely held atom.", "The carriers' medians are weighted by the heat that each mode carries, and that of the free path needn't be the product of the other two. These medians follow whichever modes still carry the heat, so more scattering can raise them.", "Branches are counted from the lowest at each wavevector.", "The phonons' mesh has 770 wavevectors, and a listed mode's share of the heat is that of all its equivalent wavevectors together. The modes nearest Γ also stand for the longer waves that the mesh misses, so their shares, and those of the lowest frequencies, depend on the mesh. The four-phonon rates are sampled at random, so the lifetime and share of a mode that is scattered mostly that way can be far off.", "Tunnelling between branches is in the conductivity, and is left out of the shares of the heat and of the medians.", "The 4f levels of Pr, which scatter phonons and hold heat in a real crystal, are left out.", "An element's sites are numbered in the order in which the structure lists them.", "Wavevectors q are in the reciprocal axes of the conventional cell.", "Our tests of these vibrations against measurement had no crystal with a partly filled 4f shell in the core.", "The remaining notes are on the crystal's structure and ground state.", "Pr is calculated as trivalent, with its 4f electrons held in the core, so their moment and levels are left out. Its PAW file is pslibrary's, regenerated with an added f projector that was set by agreement with VASP.", "Pr's filled 4f level can really lie above the anions' bands, and narrow the gap greatly.", "The gap in r²SCAN is usually too narrow, unless a real 4f level lies inside it."], "structure": {"cell": {"a": 7.382, "b": 11.471, "c": 5.237, "beta": 132.08}, "sites": [["Pr", "4e", 0, 0.1281, 0.25], ["Nb", "4e", 0, 0.6097, 0.25], ["O", "8f", 0.1516, 0.2932, 0.6595], ["O", "8f", 0.2419, 0.4658, 0.1787]], "relaxed_in": "r²SCAN", "starting_structure": "a calculated one from the Materials Project"}, "values": {"conductivity_W_per_m_K": 3.6, "conductivity_by_axis_W_per_m_K": {"a": 3.7, "b": 3.0, "c": 4.2}, "principal_conductivities_W_per_m_K": [3.0, 3.7, 4.3], "isotopically_pure_conductivity_W_per_m_K": 3.6, "conductivity_in_100_nm_grains_W_per_m_K": 3.0, "conductivity_by_axis_within_one_100_nm_grain_W_per_m_K": {"a": 3.1, "b": 2.4, "c": 3.5}, "frequency_below_which_heat_is_carried_in_100_nm_grains_cm-1": {"50%": 83, "90%": 336}, "percent_of_heat_by_the_lowest_three_branches_in_100_nm_grains": 58, "lattice_thermal_diffusivity_mm2_per_s": 1.6, "isochoric_heat_capacity_MJ_per_m3_K": 2.33, "heat_carriers": {"median_free_path_nm": 11, "median_speed_km_per_s": 2.9, "median_lifetime_ps": 3.5, "percent_of_heat_capacity_that_carries_half_the_heat": 1.5}, "frequency_below_which_heat_is_carried_cm-1": {"50%": 68, "90%": 275}, "percent_of_heat_by_frequency_cm-1": {"0 to 50": 30, "50 to 100": 34, "100 to 150": 15, "150 to 200": 6, "200 to 250": 3, "250 to 300": 2, "300 to 350": 2, "350 to 400": 3, "over 400": 5}, "percent_of_heat_by_branch": {"1": 18, "2": 26, "3": 23, "4": 3, "5": 3, "6": 4, "7 to 36": 24}, "modes_that_carry_the_most_heat": [{"branch": 3, "at": "q = (1/7, 0, 0)", "equivalent_wavevectors": 2, "frequency_cm-1": 55, "speed_km_per_s": 6.2, "lifetime_ps": 18, "percent_of_heat": 2.8}, {"branch": 3, "at": "q = (0, 0, 1/11)", "equivalent_wavevectors": 2, "frequency_cm-1": 50, "speed_km_per_s": 6.2, "lifetime_ps": 16, "percent_of_heat": 2.6}, {"branch": 3, "at": "q = (0, 1/5, 0)", "equivalent_wavevectors": 2, "frequency_cm-1": 32, "speed_km_per_s": 5.4, "lifetime_ps": 26, "percent_of_heat": 2.3}, {"branch": 3, "at": "q = (1/7, 1/5, 0)", "equivalent_wavevectors": 4, "frequency_cm-1": 61, "speed_km_per_s": 5.6, "lifetime_ps": 11, "percent_of_heat": 2.3}, {"branch": 2, "at": "q = (1/7, 0, −1/11)", "equivalent_wavevectors": 2, "frequency_cm-1": 25, "speed_km_per_s": 4.5, "lifetime_ps": 30, "percent_of_heat": 2.2}, {"branch": 3, "at": "q = (0, 1/5, 1/11)", "equivalent_wavevectors": 4, "frequency_cm-1": 58, "speed_km_per_s": 5.7, "lifetime_ps": 9.2, "percent_of_heat": 1.9}, {"branch": 1, "at": "q = (0, 0, 1/11)", "equivalent_wavevectors": 2, "frequency_cm-1": 21, "speed_km_per_s": 4.3, "lifetime_ps": 20, "percent_of_heat": 1.5}, {"branch": 2, "at": "q = (1/7, 1/5, −1/11)", "equivalent_wavevectors": 4, "frequency_cm-1": 31, "speed_km_per_s": 3.5, "lifetime_ps": 21, "percent_of_heat": 1.5}], "heat_capacity_weighted_anharmonic_linewidth_percent_of_frequency": 2.8, "cubic_forces_at_classical_thermal_displacements_percent_of_harmonic": 14, "four_phonon_percent_of_heat_carrying_phonons_scattering": 19, "tunnelling_percent_of_conductivity": 11}, "ground_state": {"method": "r²SCAN", "program": "our DFT code", "energy_above_hull_meV_per_atom": 0, "magnetic_order_without_4f_moments": "none"}, "notes_on_the_results": {"notes": ["The direction of the lowest principal value lies along b.", "The conductivity would be 23% higher without four-phonon scattering, and 1% lower in the relaxation-time approximation.", "Our own correction for the longest sound waves, which phono3py's mesh samples poorly, gives 11% of the conductivity.", "The grains' walls are taken to scatter every phonon. The conductivity in grains includes 0.41 W/(m K) of tunnelling, which was calculated again with the walls' scattering added to the modes' widths. The values by axis within one grain include tunnelling.", "Tunnelling isn't calculated again for the mean values without four-phonon scattering and with one isotope of each element, but is held at 0.41 W/(m K).", "By the fitted force constants, the lowest optical mode at Γ is 97 cm⁻¹, with 87% of its kinetic energy on O (80% on O2); and the lowest mode of the waves that double the cell, at q = (1/2, 1/2, 0), is 46 cm⁻¹, with 39% of its kinetic energy on Pr, 33% on Nb and 27% on O (19% on O2). A mode can be low because its atoms are heavy, so these shares needn't show which atom is held most loosely.", "A separate calculation of its harmonic spectrum, by frozen waves, found no imaginary mode at its own wavevectors."]}, "run_times": {"this_property": ["Drawing of randomly displaced supercells: 2 s on 4 vCPUs (AMD EPYC).", "Our DFT code, r²SCAN single point, 96 runs: from 13 s (36 atoms, 4 k-points) to 38 s (48 atoms, 2×2×2 k-mesh) on 4 vCPUs, summing to 43 min.", "Our DFT code, r²SCAN single point, 26 runs: from 10 s (36 atoms, 18 k-points) to 20 s (60 atoms, 12 k-points) on 16 vCPUs (AMD EPYC), summing to 5.9 min.", "Our DFT code, r²SCAN DFPT permittivity and Born charges with their ground state (12 atoms, 60 k-points): 59 s on 16 vCPUs (AMD EPYC).", "phono3py and FourPhonon, phonon Boltzmann transport with three-phonon scattering and randomly sampled four-phonon processes, after a fit of force constants to given forces (12 atoms, 770 three-phonon q-points): 5.9 min on 16 vCPUs (Intel Xeon).", "Together these used 6.3 vCPU-hours."]}}